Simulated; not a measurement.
{"formula": "Ca2MgNi4P3", "space_group": "P-4m2", "property": "Bader charges", "method": {"name": "r²SCAN, with Bader's analysis of the density", "program": "our DFT code", "known_error": "In our tests on over 100 crystals, our DFT code's and VASP's mean charges of an element differed by 0.01 e in the median, and by about 0.3 e at most, in perchlorates, where our DFT code's match a calculation with all the electrons."}, "notes": ["Sites are numbered by element in the order of the structure's list, and are given only where an element's atoms differ by 0.05 e or more.", "A Bader charge is not an oxidation state: in a salt it's usually smaller, and in an alloy it also counts how the atoms share the space.", "Our own script averages the atoms' charges, and gives any maximum of the density on a bond between two like atoms of a non-metal or metalloid to those atoms.", "Electrons between the atoms, as in an electride, count as an atom's unless the density has a maximum there."], "structure": {"cell": {"a": 3.906, "c": 9.719}, "sites": [["Ca", "2g", 0, 0.5, 0.2619], ["Mg", "1a", 0, 0, 0], ["Ni", "1c", 0.5, 0.5, 0.5], ["Ni", "1d", 0, 0, 0.5], ["Ni", "2g", 0, 0.5, 0.8526], ["P", "1b", 0.5, 0.5, 0], ["P", "2g", 0, 0.5, 0.6259]], "relaxed_in": "r²SCAN", "starting_structure": "a calculated one from the Alexandria database"}, "values": {"mean_charges_e": {"Ca": 1.37, "Mg": 1.53, "Ni": -0.33, "P": -0.99}, "charges_of_unlike_sites_e": {"Ni1": 0.03, "Ni2": 0.03, "Ni3": -0.69, "P1": -1.29, "P2": -0.84}, "mean_basin_volumes_Å3": {"Ca": 12.3, "Mg": 5.7, "Ni": 14.8, "P": 19.6}}, "ground_state": {"method": "r²SCAN", "program": "our DFT code", "energy_above_hull_meV_per_atom": 98, "magnetic_order": "none"}, "run_times": {"this_property": ["Our DFT code, r²SCAN single point with Bader charges (10 atoms, 588 k-points): 65 s on 4 vCPUs (Intel Xeon)."]}}